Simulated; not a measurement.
{"material": "an amorphous solid of 7.1% H, 92.9% Si by atoms, at 2.4 g/cm³", "nominal_atomic_percent": {"H": 7.1, "Si": 92.9}, "how_its_cells_were_made": "Learned potentials (NEPs) cooled 6 melts of about 106 atoms (starting temperature 1900 to 2100 K) at 4.1 to 280 K/ps, at the stated density. Of several coolings of each, the amorphous one of lowest energy was annealed by the learned potential PET-MAD. The amorphous ones were 5 from NEP89 and 1 from the NEP fitted to PBEsol. VASP, in r²SCAN+rVV10 without spin, then relaxed each glass's atoms at 0 K. Springs hindered gas molecules from forming while it was hot. The density is an input. So fast a quench leaves far more dangling bonds than a real film has, and the composition may really crystallise or unmix.", "cell": "Number 2 of 6. One cell's values scatter about the glass's.", "atoms_in_the_cell": {"H": 8, "Si": 100}, "structure": {"method": "A learned potential's quench, last relaxed in r²SCAN+rVV10 by our DFT code.", "cubic_cell_side_angstrom": 12.491, "positions_angstrom": {"H": [[9.17, 0.08, 4.1], [11.5, 12.05, 3.2], [10.44, 10.72, 2.56], [10.01, 1.22, 5.86], [0.49, 10.05, 1.93], [8.85, 0.46, 0.69], [10.61, 12.4, 1.09], [9.89, 11.33, 12.21]], "Si": [[1.2, 9.5, 0.72], [3.31, 5.51, 7.75], [9.27, 7.94, 6.69], [6.17, 8.61, 8.23], [1.78, 6.52, 9.17], [2.72, 8.53, 9.75], [12.02, 2.35, 9.39], [12.49, 5.39, 8.24], [0.35, 9.01, 3.99], [2.29, 5.63, 0.31], [6.69, 7.13, 4.68], [1.57, 3.34, 3.85], [11.53, 0.62, 0.18], [9.43, 9.83, 9.6], [12.45, 2.26, 7.05], [0.8, 6.95, 2.96], [12.36, 9.27, 7.98], [1.64, 12.42, 4.85], [7.57, 3.43, 11.39], [6.44, 3.71, 9.37], [4.9, 5.44, 9.54], [9.93, 6.47, 10.23], [7.52, 10.51, 8.56], [7.47, 12.09, 10.33], [5.2, 12.21, 9.98], [4.45, 2.2, 6.29], [0.6, 3.28, 11.23], [3.36, 6.44, 5.6], [1.6, 3.81, 7.67], [4.3, 2.49, 11.82], [6.01, 2.29, 2.49], [8.0, 6.95, 11.46], [0.87, 9.87, 9.96], [6.12, 3.7, 5.56], [12.31, 6.18, 6.07], [9.67, 9.98, 5.53], [2.55, 11.29, 0.18], [4.64, 4.21, 2.48], [9.68, 7.81, 2.24], [8.51, 4.36, 2.54], [6.04, 11.59, 4.65], [3.43, 8.8, 5.6], [9.65, 2.8, 10.47], [4.16, 4.84, 11.65], [6.36, 1.89, 0.24], [5.6, 9.23, 4.61], [0.54, 0.03, 6.8], [1.48, 5.47, 4.66], [11.09, 2.86, 12.41], [10.43, 11.78, 8.94], [10.09, 6.14, 5.5], [2.26, 0.02, 8.36], [9.95, 9.91, 11.82], [7.27, 4.6, 7.36], [1.13, 0.44, 1.11], [4.84, 2.01, 9.67], [11.91, 0.23, 10.41], [11.41, 6.31, 1.6], [0.93, 5.52, 11.04], [6.72, 10.39, 0.8], [9.5, 4.32, 6.83], [7.7, 5.15, 0.43], [4.22, 11.4, 8.06], [8.66, 6.36, 3.68], [5.28, 9.56, 2.36], [8.33, 11.83, 5.09], [4.8, 10.84, 11.83], [5.08, 5.44, 4.43], [6.05, 7.41, 10.21], [0.11, 0.55, 3.22], [10.42, 4.51, 8.99], [11.64, 6.73, 11.79], [10.49, 8.05, 8.62], [3.56, 11.08, 2.31], [5.5, 5.62, 0.86], [0.79, 8.28, 6.15], [7.7, 2.67, 4.04], [11.27, 11.05, 6.93], [4.61, 7.77, 1.1], [2.27, 10.32, 4.12], [7.74, 0.07, 7.24], [2.17, 2.25, 0.17], [2.41, 3.89, 1.79], [12.07, 9.0, 11.68], [10.58, 2.58, 5.68], [8.85, 0.99, 9.11], [7.57, 12.42, 0.15], [8.39, 8.7, 0.47], [2.35, 7.61, 1.42], [1.61, 12.0, 10.49], [3.95, 9.14, 7.85], [4.7, 0.45, 3.15], [10.64, 9.54, 3.45], [3.1, 2.18, 8.23], [11.81, 2.73, 3.64], [5.5, 0.17, 6.64], [7.17, 6.97, 6.95], [4.42, 8.59, 11.37], [10.75, 4.04, 1.94], [3.13, 1.63, 4.49]]}}, "density": {"method": "It's an input.", "g_per_cm3": 2.4}, "pressure": {"method": "The static pressure at that density, in r²SCAN+rVV10 by our DFT code.", "known_error": "It was within 1.5 GPa of VASP's in 19 films. It depends on the quench, and isn't a prediction of a deposited film's stress.", "gpa": 4.7}, "thermal_conductivity": {"method": "Calculated by the harmonic theory of Allen and Feldman, in r²SCAN+rVV10 without spin, by our plane-wave PAW DFT code. That relaxed the cell's atoms again at its volume, to 0.003 eV/Å, and found its force constants by perturbation theory, at 500 eV and the k-point (¼, ¼, ¼). They were interpolated to 4×4×4 wavevectors. The long-ranged forces of the Born charges are left out in this cell, where the filled and empty levels at that k-point, which may be a defect's, lie within 0.5 eV, and the levels there are smeared by 0.05 eV. A mode's diffusivity sums its couplings to the others by the heat flux, and we gave that sum's delta function a Gaussian's standard deviation of 1.1 meV, which is four spacings of the lower half of the modes. The modes have Bose–Einstein statistics, and the structure is frozen at every temperature. Anharmonicity, the long free paths of sound waves, any electrons' heat and a film's interfaces are left out.", "known_error": "It failed its check, and can read far too low. For 17 films of silicon nitride, silicon and carbon at room temperature, it gave a median 0.7 of the measured value, and 0.4 to 1.0 for eight in ten. It told them apart no better than one constant does. Hydrogenated silicon came out at a third of the measured value, and a bulk diamond-like carbon at under a tenth. Three carbon films read 0.8 to 1.5 at room temperature, and 0.4 to 0.9 at 100 K.", "cautions": ["Some of these results are doubtful; see the notes after them."], "at_300_k_w_per_m_k": 0.726, "along_x_y_and_z_at_300_k_w_per_m_k": [0.721, 0.7, 0.757], "by_temperature_w_per_m_k": {"100 K": 0.437, "150 K": 0.571, "200 K": 0.65, "250 K": 0.696, "300 K": 0.726, "400 K": 0.759, "500 K": 0.776, "600 K": 0.785}, "notes_on_the_results": {"cautions": ["In this cell, halving or doubling the Gaussian changes the value at 100 K by 12%."]}}, "run_times": ["r²SCAN+rVV10 relaxation, perturbation theory and Allen–Feldman sums in our DFT code (108 atoms): 1,749 s on 16 vCPUs (AMD EPYC)."]}